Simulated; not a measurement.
{"material": "amorphous Zr₀.₉Sc₀.₁O₁.₉₅ on 4H-SiC", "family": "amorphous insulators on GaN and silicon carbide", "design": {"channel": "4H-SiC", "host": "Zr", "guest": "Sc", "share": 0.1, "nitrogen": 0}, "what": "one periodic stack of amorphous Zr₀.₉Sc₀.₁O₁.₉₅ and 4H-SiC(0001), with two interfaces", "formula": "Sc4Zr31C120H24O80Si120", "method": "Quenched from the melt with the learned potential PET-MAD, and partly relaxed in r²SCAN with the channel's inner planes held. The barriers use this stack's line-up, HSE06 edges for the channel, and dielectric-dependent PBE0 edges for the vibrating glass. The channel is two mirrored halves, whose backs are capped with hydrogen and face each other across a gap.", "check_against_measurements": {"summary": "Barriers for holes were compared with 18 photoemission values from three groups, mostly of simple oxides on GaN. A change of insulator within one group's values was 0.63 eV off, against 1.03 eV for predicting no change, but among the metal oxides alone it was hardly better than predicting no change. Barriers for electrons failed the same check (1.6 eV off, no better than no change), and oxynitrides, the interface's own dipole and the other properties are unchecked.", "properties": {"barrier for holes": {"bar": "missed, with an error in a change of 0.63 eV, where 0.5 was allowed and predicting no change gives 1.03", "least_change_taken_as_resolved": "0.65 eV"}}, "failed": {"barrier for electrons": "an error in a change of 1.63 eV, against a bar of 0.50 and 1.60 for predicting no change"}}, "known_limit": "Against 12 measured cases on GaN and SiC, ten of this method's conduction edges were within about 0.8 eV, as often high as low. MgO's was about 3 eV too low, and that of an oxide of Al and Ti 1.5 eV too high. So a change in the barrier for electrons between insulators was no better than predicting none.", "caveats": ["By our own rule, a cell is partly crystallised if its cations' strongest Bragg peak is over half a perfect crystal's. Glassy ones have 0.15 to 0.4 of it, and some lie between.", "The hybrid's gaps of these glasses can miss those of real films by about 2 eV either way. Silica's is 9.9 eV against a measured 8.9 (Afanas'ev and Stesmans, 2000), and MgO's barriers on GaN are 2.3 eV for holes and 0.1 for electrons, against a measured 1.2 and 2.8 (Supardan and colleagues, 2019)."], "quench_ps": 13.8, "partly_crystallised": false, "strongest_bragg_peak_of_the_cations": 0.251, "barriers_ev": {"electrons": 0.253, "holes": 2.23}, "r2scan_gap_at_one_k_point_ev": 2.572, "largest_force_left_ev_angstrom": 0.043, "structure_from_learned_potential": {"lattice_angstrom": [[9.228, 5.328, 0.0], [-9.228, 5.328, 0.0], [0.0, 0.0, 46.107]], "sites_fractional": [["Si", 0.0034, 0.5005, 0.5952], ["Si", 0.167, 0.829, 0.5939], ["Si", 0.0055, 0.9981, 0.5952], ["Si", 0.165, 0.3288, 0.5963], ["Si", 0.3327, 0.6662, 0.5964], ["Si", 0.3384, 0.1698, 0.5943], ["Si", 0.4993, 0.4973, 0.5936], ["Si", 0.6669, 0.8333, 0.5946], ["Si", 0.5013, 0.9992, 0.5948], ["Si", 0.668, 0.3332, 0.5935], ["Si", 0.8342, 0.6672, 0.5936], ["Si", 0.8351, 0.1667, 0.595], ["C", 0.1687, 0.6652, 0.5805], ["C", 0.3343, 0.9997, 0.5817], ["C", 0.1687, 0.1657, 0.5813], ["C", 0.3314, 0.4981, 0.5822], ["C", 0.5, 0.8319, 0.5814], ["C", 0.502, 0.3336, 0.5798], ["C", 0.6669, 0.6666, 0.5808], ["C", 0.8367, 0.9993, 0.5821], ["C", 0.668, 0.1654, 0.5809], ["C", 0.8359, 0.5009, 0.5813], ["C", 0.0012, 0.8321, 0.5805], ["C", 0.0013, 0.3325, 0.5815], ["Si", 0.1671, 0.6662, 0.5399], ["Si", 0.3335, 1.0, 0.5401], ["Si", 0.1669, 0.1666, 0.5401], ["Si", 0.3323, 0.4996, 0.5405], ["Si", 0.4996, 0.8328, 0.5402], ["Si", 0.5, 0.3333, 0.5394], ["Si", 0.6666, 0.6668, 0.5397], ["Si", 0.8341, 1.0, 0.5403], ["Si", 0.6669, 0.1663, 0.5399], ["Si", 0.8341, 0.5004, 0.54], ["Si", 0.0002, 0.8333, 0.5397], ["Si", 0.0004, 0.3333, 0.5403], ["C", 0.1667, 0.5, 0.5262], ["C", 0.3333, 0.8333, 0.5262], ["C", 0.1667, 1.0, 0.5262], ["C", 0.3333, 0.3333, 0.5262], ["C", 0.5, 0.6667, 0.5262], ["C", 0.5, 0.1667, 0.5262], ["C", 0.6667, 0.5, 0.5262], ["C", 0.8333, 0.8333, 0.5262], ["C", 0.6667, 1.0, 0.5262], ["C", 0.8333, 0.3333, 0.5262], ["C", 0.0, 0.6667, 0.5262], ["C", 0.0, 0.1667, 0.5262], ["Si", 0.1667, 0.5, 0.4851], ["Si", 0.3333, 0.8333, 0.4851], ["Si", 0.1667, 1.0, 0.4851], ["Si", 0.3333, 0.3333, 0.4851], ["Si", 0.5, 0.6667, 0.4851], ["Si", 0.5, 0.1667, 0.4851], ["Si", 0.6667, 0.5, 0.4851], ["Si", 0.8333, 0.8333, 0.4851], ["Si", 0.6667, 1.0, 0.4851], ["Si", 0.8333, 0.3333, 0.4851], ["Si", 0.0, 0.6667, 0.4851], ["Si", 0.0, 0.1667, 0.4851], ["C", 0.1667, 0.6667, 0.4715], ["C", 0.3333, 0.0, 0.4715], ["C", 0.1667, 0.1667, 0.4715], ["C", 0.3333, 0.5, 0.4715], ["C", 0.5, 0.8333, 0.4715], ["C", 0.5, 0.3333, 0.4715], ["C", 0.6667, 0.6667, 0.4715], ["C", 0.8333, 0.0, 0.4715], ["C", 0.6667, 0.1667, 0.4715], ["C", 0.8333, 0.5, 0.4715], ["C", 0.0, 0.8333, 0.4715], ["C", 0.0, 0.3333, 0.4715], ["Si", 0.1667, 0.6667, 0.4305], ["Si", 0.3333, 0.0, 0.4305], ["Si", 0.1667, 0.1667, 0.4305], ["Si", 0.3333, 0.5, 0.4305], ["Si", 0.5, 0.8333, 0.4305], ["Si", 0.5, 0.3333, 0.4305], ["Si", 0.6667, 0.6667, 0.4305], ["Si", 0.8333, 0.0, 0.4305], ["Si", 0.6667, 0.1667, 0.4305], ["Si", 0.8333, 0.5, 0.4305], ["Si", 0.0, 0.8333, 0.4305], ["Si", 0.0, 0.3333, 0.4305], ["C", 1.0, 0.5, 0.417], ["C", 0.1667, 0.8333, 0.417], ["C", 0.0, 0.0, 0.417], ["C", 0.1667, 0.3333, 0.417], ["C", 0.3333, 0.6667, 0.417], ["C", 0.3333, 0.1667, 0.417], ["C", 0.5, 0.5, 0.417], ["C", 0.6667, 0.8333, 0.417], ["C", 0.5, 1.0, 0.417], ["C", 0.6667, 0.3333, 0.417], ["C", 0.8333, 0.6667, 0.417], ["C", 0.8333, 0.1667, 0.417], ["Si", 1.0, 0.5, 0.3759], ["Si", 0.1667, 0.8333, 0.3759], ["Si", 0.0, 0.0, 0.3759], ["Si", 0.1667, 0.3333, 0.3759], ["Si", 0.3333, 0.6667, 0.3759], ["Si", 0.3333, 0.1667, 0.3759], ["Si", 0.5, 0.5, 0.3759], ["Si", 0.6667, 0.8333, 0.3759], ["Si", 0.5, 1.0, 0.3759], ["Si", 0.6667, 0.3333, 0.3759], ["Si", 0.8333, 0.6667, 0.3759], ["Si", 0.8333, 0.1667, 0.3759], ["C", 0.1667, 0.6667, 0.3622], ["C", 0.3333, 0.0, 0.3622], ["C", 0.1667, 0.1667, 0.3622], ["C", 0.3333, 0.5, 0.3622], ["C", 0.5, 0.8333, 0.3622], ["C", 0.5, 0.3333, 0.3622], ["C", 0.6667, 0.6667, 0.3622], ["C", 0.8333, 0.0, 0.3622], ["C", 0.6667, 0.1667, 0.3622], ["C", 0.8333, 0.5, 0.3622], ["C", 0.0, 0.8333, 0.3622], ["C", 0.0, 0.3333, 0.3622], ["H", 0.1667, 0.6667, 0.339], ["H", 0.3333, 0.0, 0.339], ["H", 0.1667, 0.1667, 0.339], ["H", 0.3333, 0.5, 0.339], ["H", 0.5, 0.8333, 0.339], ["H", 0.5, 0.3333, 0.339], ["H", 0.6667, 0.6667, 0.339], ["H", 0.8333, 0.0, 0.339], ["H", 0.6667, 0.1667, 0.339], ["H", 0.8333, 0.5, 0.339], ["H", 0.0, 0.8333, 0.339], ["H", 0.0, 0.3333, 0.339], ["Si", 0.9977, 0.5014, 0.998], ["Si", 0.1628, 0.832, 0.9995], ["Si", 0.9956, 0.0002, 0.0004], ["Si", 0.1684, 0.3362, 0.9995], ["Si", 0.3307, 0.6665, 0.9995], ["Si", 0.3282, 0.1643, 0.9998], ["Si", 0.5011, 0.5013, 0.0006], ["Si", 0.6628, 0.8315, 0.0005], ["Si", 0.4973, 0.0026, 0.9997], ["Si", 0.6689, 0.3372, 0.9993], ["Si", 0.8317, 0.6669, 0.9989], ["Si", 0.8276, 0.1639, 0.9987], ["C", 0.1643, 0.6657, 0.0129], ["C", 0.3305, 0.9999, 0.0136], ["C", 0.1639, 0.1674, 0.0134], ["C", 0.3333, 0.5011, 0.0138], ["C", 0.4969, 0.8345, 0.0129], ["C", 0.4982, 0.3319, 0.0125], ["C", 0.6659, 0.6669, 0.0138], ["C", 0.8298, 0.9998, 0.0137], ["C", 0.665, 0.1683, 0.0132], ["C", 0.833, 0.5014, 0.0136], ["C", 0.9974, 0.8344, 0.0131], ["C", 0.9981, 0.3327, 0.0116], ["Si", 0.166, 0.6663, 0.0541], ["Si", 0.3329, 1.0, 0.0545], ["Si", 0.1662, 0.1668, 0.0545], ["Si", 0.3332, 0.5002, 0.0546], ["Si", 0.4992, 0.8335, 0.0543], ["Si", 0.4999, 0.3329, 0.0542], ["Si", 0.6668, 0.6667, 0.0546], ["Si", 0.8328, 0.0001, 0.0546], ["Si", 0.6666, 0.1672, 0.0543], ["Si", 0.8335, 0.5003, 0.0543], ["Si", 0.9994, 0.8333, 0.0543], ["Si", 0.9995, 0.3333, 0.0537], ["C", 0.1667, 0.5, 0.0681], ["C", 0.3333, 0.8333, 0.0681], ["C", 0.1667, 1.0, 0.0681], ["C", 0.3333, 0.3333, 0.0681], ["C", 0.5, 0.6667, 0.0681], ["C", 0.5, 0.1667, 0.0681], ["C", 0.6667, 0.5, 0.0681], ["C", 0.8333, 0.8333, 0.0681], ["C", 0.6667, 1.0, 0.0681], ["C", 0.8333, 0.3333, 0.0681], ["C", 0.0, 0.6667, 0.0681], ["C", 0.0, 0.1667, 0.0681], ["Si", 0.1667, 0.5, 0.1092], ["Si", 0.3333, 0.8333, 0.1092], ["Si", 0.1667, 1.0, 0.1092], ["Si", 0.3333, 0.3333, 0.1092], ["Si", 0.5, 0.6667, 0.1092], ["Si", 0.5, 0.1667, 0.1092], ["Si", 0.6667, 0.5, 0.1092], ["Si", 0.8333, 0.8333, 0.1092], ["Si", 0.6667, 1.0, 0.1092], ["Si", 0.8333, 0.3333, 0.1092], ["Si", 0.0, 0.6667, 0.1092], ["Si", 0.0, 0.1667, 0.1092], ["C", 0.1667, 0.6667, 0.1229], ["C", 0.3333, 0.0, 0.1229], ["C", 0.1667, 0.1667, 0.1229], ["C", 0.3333, 0.5, 0.1229], ["C", 0.5, 0.8333, 0.1229], ["C", 0.5, 0.3333, 0.1229], ["C", 0.6667, 0.6667, 0.1229], ["C", 0.8333, 0.0, 0.1229], ["C", 0.6667, 0.1667, 0.1229], ["C", 0.8333, 0.5, 0.1229], ["C", 0.0, 0.8333, 0.1229], ["C", 0.0, 0.3333, 0.1229], ["Si", 0.1667, 0.6667, 0.1638], ["Si", 0.3333, 0.0, 0.1638], ["Si", 0.1667, 0.1667, 0.1638], ["Si", 0.3333, 0.5, 0.1638], ["Si", 0.5, 0.8333, 0.1638], ["Si", 0.5, 0.3333, 0.1638], ["Si", 0.6667, 0.6667, 0.1638], ["Si", 0.8333, 0.0, 0.1638], ["Si", 0.6667, 0.1667, 0.1638], ["Si", 0.8333, 0.5, 0.1638], ["Si", 0.0, 0.8333, 0.1638], ["Si", 0.0, 0.3333, 0.1638], ["C", 1.0, 0.5, 0.1774], ["C", 0.1667, 0.8333, 0.1774], ["C", 0.0, 0.0, 0.1774], ["C", 0.1667, 0.3333, 0.1774], ["C", 0.3333, 0.6667, 0.1774], ["C", 0.3333, 0.1667, 0.1774], ["C", 0.5, 0.5, 0.1774], ["C", 0.6667, 0.8333, 0.1774], ["C", 0.5, 1.0, 0.1774], ["C", 0.6667, 0.3333, 0.1774], ["C", 0.8333, 0.6667, 0.1774], ["C", 0.8333, 0.1667, 0.1774], ["Si", 1.0, 0.5, 0.2184], ["Si", 0.1667, 0.8333, 0.2184], ["Si", 0.0, 0.0, 0.2184], ["Si", 0.1667, 0.3333, 0.2184], ["Si", 0.3333, 0.6667, 0.2184], ["Si", 0.3333, 0.1667, 0.2184], ["Si", 0.5, 0.5, 0.2184], ["Si", 0.6667, 0.8333, 0.2184], ["Si", 0.5, 1.0, 0.2184], ["Si", 0.6667, 0.3333, 0.2184], ["Si", 0.8333, 0.6667, 0.2184], ["Si", 0.8333, 0.1667, 0.2184], ["C", 0.1667, 0.6667, 0.2321], ["C", 0.3333, 0.0, 0.2321], ["C", 0.1667, 0.1667, 0.2321], ["C", 0.3333, 0.5, 0.2321], ["C", 0.5, 0.8333, 0.2321], ["C", 0.5, 0.3333, 0.2321], ["C", 0.6667, 0.6667, 0.2321], ["C", 0.8333, 0.0, 0.2321], ["C", 0.6667, 0.1667, 0.2321], ["C", 0.8333, 0.5, 0.2321], ["C", 0.0, 0.8333, 0.2321], ["C", 0.0, 0.3333, 0.2321], ["H", 0.1667, 0.6667, 0.2553], ["H", 0.3333, 0.0, 0.2553], ["H", 0.1667, 0.1667, 0.2553], ["H", 0.3333, 0.5, 0.2553], ["H", 0.5, 0.8333, 0.2553], ["H", 0.5, 0.3333, 0.2553], ["H", 0.6667, 0.6667, 0.2553], ["H", 0.8333, 0.0, 0.2553], ["H", 0.6667, 0.1667, 0.2553], ["H", 0.8333, 0.5, 0.2553], ["H", 0.0, 0.8333, 0.2553], ["H", 0.0, 0.3333, 0.2553], ["O", 0.1389, 0.9057, 0.7433], ["Zr", 0.0803, 0.5471, 0.8269], ["Zr", 0.9985, 0.2136, 0.7765], ["O", 0.9127, 0.1071, 0.8593], ["Zr", 0.7376, 0.8742, 0.7746], ["O", 0.3324, 0.6533, 0.9639], ["O", 0.6817, 0.3446, 0.9633], ["O", 0.3253, 0.6699, 0.632], ["O", 0.0008, 0.4368, 0.6847], ["O", 0.4756, 0.9619, 0.8557], ["O", 0.4556, 0.0767, 0.7387], ["O", 0.1904, 0.3415, 0.7543], ["O", 0.1061, 0.3918, 0.8042], ["O", 0.5033, 0.5054, 0.9647], ["O", 0.3516, 0.1879, 0.6301], ["Zr", 0.4792, 0.8597, 0.8918], ["O", 0.153, 0.8112, 0.6293], ["O", 0.283, 0.5841, 0.6958], ["Zr", 0.4307, 0.2722, 0.8887], ["O", 0.318, 0.6477, 0.8168], ["O", 0.7219, 0.7814, 0.7323], ["O", 0.3063, 0.3396, 0.9126], ["O", 0.0501, 0.4447, 0.8662], ["Zr", 0.1537, 0.1628, 0.9358], ["Zr", 0.5393, 0.2621, 0.6634], ["O", 0.5661, 0.7365, 0.6815], ["O", 0.0788, 0.9862, 0.6866], ["Zr", 0.8991, 0.957, 0.7087], ["Zr", 0.3731, 0.526, 0.9393], ["Zr", 0.1029, 0.8094, 0.8845], ["O", 0.5577, 0.9727, 0.8028], ["O", 0.0351, 0.891, 0.853], ["Sc", 0.4238, 0.228, 0.8165], ["O", 0.7194, 0.5179, 0.7574], ["O", 0.6293, 0.8403, 0.8607], ["Zr", 0.804, 0.9661, 0.9364], ["O", 0.1902, 0.7419, 0.8537], ["Zr", 0.193, 0.1756, 0.6598], ["O", 0.4808, 0.1496, 0.9127], ["Zr", 0.3379, 0.5224, 0.786], ["O", 0.7593, 0.2302, 0.8562], ["Zr", 0.0722, 0.0809, 0.842], ["O", 0.9336, 0.0282, 0.7497], ["O", 0.9882, 0.0122, 0.9641], ["O", 0.4674, 0.5281, 0.7281], ["Zr", 0.6639, 0.6863, 0.8813], ["O", 0.3395, 0.3323, 0.684], ["Zr", 0.1628, 0.6111, 0.663], ["O", 0.4516, 0.4178, 0.8012], ["Zr", 0.6989, 0.0344, 0.8389], ["O", 0.8299, 0.6604, 0.9639], ["O", 0.6611, 0.8283, 0.6308], ["Zr", 0.0915, 0.8889, 0.7842], ["O", 0.1315, 0.7317, 0.7986], ["O", 0.1559, 0.3064, 0.6319], ["O", 0.5828, 0.6775, 0.7886], ["O", 0.1654, 0.8363, 0.9646], ["Sc", 0.8519, 0.5257, 0.9384], ["O", 0.0532, 0.2128, 0.6917], ["O", 0.1898, 0.3431, 0.9634], ["O", 0.4942, 0.0162, 0.9639], ["Zr", 0.5824, 0.9343, 0.6635], ["Zr", 0.6711, 0.5757, 0.7217], ["O", 0.5929, 0.2602, 0.7933], ["Zr", 0.0118, 0.816, 0.6582], ["O", 0.9897, 0.504, 0.9627], ["O", 0.6616, 0.3323, 0.6286], ["O", 0.5066, 0.4986, 0.6291], ["O", 0.4324, 0.8752, 0.6961], ["Zr", 0.2417, 0.3975, 0.7116], ["O", 0.8315, 0.2264, 0.7617], ["Zr", 0.6482, 0.6472, 0.6553], ["O", 0.0259, 0.9919, 0.6313], ["Zr", 0.344, 0.8549, 0.8196], ["O", 0.6627, 0.1737, 0.6765], ["O", 0.5538, 0.3013, 0.8528], ["O", 0.8353, 0.1639, 0.6305], ["O", 0.5045, 0.9963, 0.6304], ["O", 0.6648, 0.8313, 0.965], ["Sc", 0.6554, 0.179, 0.9375], ["O", 0.8705, 0.5046, 0.8265], ["O", 0.9218, 0.628, 0.8945], ["O", 0.012, 0.5034, 0.6305], ["Zr", 0.8836, 0.2414, 0.6707], ["O", 0.8317, 0.0416, 0.8047], ["Zr", 0.4812, 0.7426, 0.7236], ["O", 0.9809, 0.1608, 0.9166], ["O", 0.6608, 0.0103, 0.912], ["O", 0.6053, 0.9221, 0.7494], ["O", 0.3358, 0.6496, 0.7551], ["O", 0.3508, 0.0952, 0.6803], ["Zr", 0.9201, 0.2666, 0.8861], ["O", 0.8651, 0.7774, 0.789], ["O", 0.2762, 0.2035, 0.8548], ["O", 0.1039, 0.0939, 0.7994], ["Zr", 0.2955, 0.9544, 0.7119], ["O", 0.8307, 0.7454, 0.6866], ["O", 0.3063, 0.1506, 0.9639], ["Zr", 0.6861, 0.5592, 0.7993], ["O", 0.1755, 0.0147, 0.9105], ["O", 0.8081, 0.83, 0.9071], ["Sc", 0.314, 0.9805, 0.9396], ["O", 0.7811, 0.0168, 0.6854], ["O", 0.6095, 0.4761, 0.8965], ["Zr", 0.6126, 0.122, 0.7675], ["O", 0.7085, 0.6039, 0.8453], ["O", 0.1292, 0.7585, 0.6848], ["O", 0.3007, 0.0096, 0.8055], ["O", 0.2916, 0.8334, 0.9077], ["O", 0.833, 0.6815, 0.6301], ["O", 0.8007, 0.3429, 0.9082], ["Zr", 0.7627, 0.4426, 0.8648], ["O", 0.4744, 0.6658, 0.9039], ["O", 0.8045, 0.1439, 0.9631], ["O", 0.6333, 0.4654, 0.6824]]}, "structure_after_r2scan": {"lattice_angstrom": [[9.228, 5.328, 0.0], [-9.228, 5.328, 0.0], [0.0, 0.0, 46.107]], "sites_fractional": [["Si", 0.0021, 0.4978, 0.5961], ["Si", 0.1659, 0.8273, 0.5942], ["Si", 0.007, 0.0001, 0.5952], ["Si", 0.1639, 0.3286, 0.5961], ["Si", 0.3348, 0.6677, 0.5957], ["Si", 0.3381, 0.1705, 0.5948], ["Si", 0.5001, 0.4979, 0.5936], ["Si", 0.6676, 0.8343, 0.5936], ["Si", 0.5017, 0.0015, 0.595], ["Si", 0.6685, 0.3347, 0.5928], ["Si", 0.835, 0.6683, 0.5938], ["Si", 0.833, 0.1653, 0.5944], ["C", 0.1677, 0.6634, 0.5809], ["C", 0.3332, 0.9993, 0.5822], ["C", 0.1695, 0.1669, 0.5812], ["C", 0.3318, 0.4984, 0.5823], ["C", 0.5008, 0.8341, 0.5812], ["C", 0.5016, 0.3337, 0.5798], ["C", 0.6674, 0.667, 0.5806], ["C", 0.8375, 0.9997, 0.5817], ["C", 0.6674, 0.1663, 0.5805], ["C", 0.8374, 0.5022, 0.5814], ["C", 0.002, 0.833, 0.5807], ["C", 0.0, 0.3318, 0.5816], ["Si", 0.1666, 0.6655, 0.54], ["Si", 0.3332, 0.9999, 0.5403], ["Si", 0.1671, 0.1667, 0.5401], ["Si", 0.3323, 0.4994, 0.5405], ["Si", 0.4997, 0.8333, 0.54], ["Si", 0.4997, 0.3331, 0.5394], ["Si", 0.6668, 0.6667, 0.5396], ["Si", 0.8345, 0.0, 0.5401], ["Si", 0.6666, 0.1663, 0.5398], ["Si", 0.8347, 0.5007, 0.54], ["Si", 0.0003, 0.8334, 0.5398], ["Si", 0.0002, 0.3333, 0.5403], ["C", 0.1667, 0.5, 0.5262], ["C", 0.3333, 0.8333, 0.5262], ["C", 0.1667, 1.0, 0.5262], ["C", 0.3333, 0.3333, 0.5262], ["C", 0.5, 0.6667, 0.5262], ["C", 0.5, 0.1667, 0.5262], ["C", 0.6667, 0.5, 0.5262], ["C", 0.8333, 0.8333, 0.5262], ["C", 0.6667, 1.0, 0.5262], ["C", 0.8333, 0.3333, 0.5262], ["C", 0.0, 0.6667, 0.5262], ["C", 0.0, 0.1667, 0.5262], ["Si", 0.1667, 0.5, 0.4851], ["Si", 0.3333, 0.8333, 0.4851], ["Si", 0.1667, 1.0, 0.4851], ["Si", 0.3333, 0.3333, 0.4851], ["Si", 0.5, 0.6667, 0.4851], ["Si", 0.5, 0.1667, 0.4851], ["Si", 0.6667, 0.5, 0.4851], ["Si", 0.8333, 0.8333, 0.4851], ["Si", 0.6667, 1.0, 0.4851], ["Si", 0.8333, 0.3333, 0.4851], ["Si", 0.0, 0.6667, 0.4851], ["Si", 0.0, 0.1667, 0.4851], ["C", 0.1667, 0.6667, 0.4715], ["C", 0.3333, 0.0, 0.4715], ["C", 0.1667, 0.1667, 0.4715], ["C", 0.3333, 0.5, 0.4715], ["C", 0.5, 0.8333, 0.4715], ["C", 0.5, 0.3333, 0.4715], ["C", 0.6667, 0.6667, 0.4715], ["C", 0.8333, 0.0, 0.4715], ["C", 0.6667, 0.1667, 0.4715], ["C", 0.8333, 0.5, 0.4715], ["C", 0.0, 0.8333, 0.4715], ["C", 0.0, 0.3333, 0.4715], ["Si", 0.1667, 0.6667, 0.4305], ["Si", 0.3333, 0.0, 0.4305], ["Si", 0.1667, 0.1667, 0.4305], ["Si", 0.3333, 0.5, 0.4305], ["Si", 0.5, 0.8333, 0.4305], ["Si", 0.5, 0.3333, 0.4305], ["Si", 0.6667, 0.6667, 0.4305], ["Si", 0.8333, 0.0, 0.4305], ["Si", 0.6667, 0.1667, 0.4305], ["Si", 0.8333, 0.5, 0.4305], ["Si", 0.0, 0.8333, 0.4305], ["Si", 0.0, 0.3333, 0.4305], ["C", 1.0, 0.5, 0.417], ["C", 0.1667, 0.8333, 0.417], ["C", 0.0, 0.0, 0.417], ["C", 0.1667, 0.3333, 0.417], ["C", 0.3333, 0.6667, 0.417], ["C", 0.3333, 0.1667, 0.417], ["C", 0.5, 0.5, 0.417], ["C", 0.6667, 0.8333, 0.417], ["C", 0.5, 1.0, 0.417], ["C", 0.6667, 0.3333, 0.417], ["C", 0.8333, 0.6667, 0.417], ["C", 0.8333, 0.1667, 0.417], ["Si", 1.0, 0.5, 0.3759], ["Si", 0.1667, 0.8333, 0.3759], ["Si", 0.0, 0.0, 0.3759], ["Si", 0.1667, 0.3333, 0.3759], ["Si", 0.3333, 0.6667, 0.3759], ["Si", 0.3333, 0.1667, 0.3759], ["Si", 0.5, 0.5, 0.3759], ["Si", 0.6667, 0.8333, 0.3759], ["Si", 0.5, 1.0, 0.3759], ["Si", 0.6667, 0.3333, 0.3759], ["Si", 0.8333, 0.6667, 0.3759], ["Si", 0.8333, 0.1667, 0.3759], ["C", 0.1667, 0.6667, 0.3622], ["C", 0.3333, 0.0, 0.3622], ["C", 0.1667, 0.1667, 0.3622], ["C", 0.3333, 0.5, 0.3622], ["C", 0.5, 0.8333, 0.3622], ["C", 0.5, 0.3333, 0.3622], ["C", 0.6667, 0.6667, 0.3622], ["C", 0.8333, 0.0, 0.3622], ["C", 0.6667, 0.1667, 0.3622], ["C", 0.8333, 0.5, 0.3622], ["C", 0.0, 0.8333, 0.3622], ["C", 0.0, 0.3333, 0.3622], ["H", 0.1667, 0.6667, 0.339], ["H", 0.3333, 0.0, 0.339], ["H", 0.1667, 0.1667, 0.339], ["H", 0.3333, 0.5, 0.339], ["H", 0.5, 0.8333, 0.339], ["H", 0.5, 0.3333, 0.339], ["H", 0.6667, 0.6667, 0.339], ["H", 0.8333, 0.0, 0.339], ["H", 0.6667, 0.1667, 0.339], ["H", 0.8333, 0.5, 0.339], ["H", 0.0, 0.8333, 0.339], ["H", 0.0, 0.3333, 0.339], ["Si", 0.9982, 0.5009, 0.9983], ["Si", 0.1633, 0.8315, 0.9996], ["Si", 0.9955, 0.9992, 0.0005], ["Si", 0.1684, 0.3357, 0.9997], ["Si", 0.331, 0.666, 0.9996], ["Si", 0.3284, 0.1637, 0.0001], ["Si", 0.5012, 0.5009, 0.0007], ["Si", 0.6632, 0.8308, 0.0005], ["Si", 0.4979, 0.0022, 1.0], ["Si", 0.6692, 0.3365, 0.9994], ["Si", 0.832, 0.6663, 0.9991], ["Si", 0.8279, 0.1628, 0.9988], ["C", 0.1649, 0.6654, 0.013], ["C", 0.3309, 0.9994, 0.0137], ["C", 0.1638, 0.1668, 0.0134], ["C", 0.3334, 0.5006, 0.0138], ["C", 0.4975, 0.834, 0.0129], ["C", 0.4985, 0.3316, 0.0125], ["C", 0.6661, 0.6664, 0.0138], ["C", 0.83, 0.999, 0.0137], ["C", 0.6657, 0.1679, 0.0132], ["C", 0.8333, 0.501, 0.0136], ["C", 0.9978, 0.8338, 0.0131], ["C", 0.9981, 0.332, 0.0115], ["Si", 0.1661, 0.6662, 0.0541], ["Si", 0.3329, 0.9998, 0.0545], ["Si", 0.166, 0.1666, 0.0545], ["Si", 0.3332, 0.5001, 0.0546], ["Si", 0.4992, 0.8334, 0.0543], ["Si", 0.4999, 0.3328, 0.0542], ["Si", 0.6668, 0.6666, 0.0546], ["Si", 0.8327, 0.9999, 0.0546], ["Si", 0.6667, 0.1671, 0.0543], ["Si", 0.8335, 0.5002, 0.0543], ["Si", 0.9994, 0.8332, 0.0543], ["Si", 0.9994, 0.333, 0.0537], ["C", 0.1667, 0.5, 0.0681], ["C", 0.3333, 0.8333, 0.0681], ["C", 0.1667, 1.0, 0.0681], ["C", 0.3333, 0.3333, 0.0681], ["C", 0.5, 0.6667, 0.0681], ["C", 0.5, 0.1667, 0.0681], ["C", 0.6667, 0.5, 0.0681], ["C", 0.8333, 0.8333, 0.0681], ["C", 0.6667, 1.0, 0.0681], ["C", 0.8333, 0.3333, 0.0681], ["C", 0.0, 0.6667, 0.0681], ["C", 0.0, 0.1667, 0.0681], ["Si", 0.1667, 0.5, 0.1092], ["Si", 0.3333, 0.8333, 0.1092], ["Si", 0.1667, 1.0, 0.1092], ["Si", 0.3333, 0.3333, 0.1092], ["Si", 0.5, 0.6667, 0.1092], ["Si", 0.5, 0.1667, 0.1092], ["Si", 0.6667, 0.5, 0.1092], ["Si", 0.8333, 0.8333, 0.1092], ["Si", 0.6667, 1.0, 0.1092], ["Si", 0.8333, 0.3333, 0.1092], ["Si", 0.0, 0.6667, 0.1092], ["Si", 0.0, 0.1667, 0.1092], ["C", 0.1667, 0.6667, 0.1229], ["C", 0.3333, 0.0, 0.1229], ["C", 0.1667, 0.1667, 0.1229], ["C", 0.3333, 0.5, 0.1229], ["C", 0.5, 0.8333, 0.1229], ["C", 0.5, 0.3333, 0.1229], ["C", 0.6667, 0.6667, 0.1229], ["C", 0.8333, 0.0, 0.1229], ["C", 0.6667, 0.1667, 0.1229], ["C", 0.8333, 0.5, 0.1229], ["C", 0.0, 0.8333, 0.1229], ["C", 0.0, 0.3333, 0.1229], ["Si", 0.1667, 0.6667, 0.1638], ["Si", 0.3333, 0.0, 0.1638], ["Si", 0.1667, 0.1667, 0.1638], ["Si", 0.3333, 0.5, 0.1638], ["Si", 0.5, 0.8333, 0.1638], ["Si", 0.5, 0.3333, 0.1638], ["Si", 0.6667, 0.6667, 0.1638], ["Si", 0.8333, 0.0, 0.1638], ["Si", 0.6667, 0.1667, 0.1638], ["Si", 0.8333, 0.5, 0.1638], ["Si", 0.0, 0.8333, 0.1638], ["Si", 0.0, 0.3333, 0.1638], ["C", 1.0, 0.5, 0.1774], ["C", 0.1667, 0.8333, 0.1774], ["C", 0.0, 0.0, 0.1774], ["C", 0.1667, 0.3333, 0.1774], ["C", 0.3333, 0.6667, 0.1774], ["C", 0.3333, 0.1667, 0.1774], ["C", 0.5, 0.5, 0.1774], ["C", 0.6667, 0.8333, 0.1774], ["C", 0.5, 1.0, 0.1774], ["C", 0.6667, 0.3333, 0.1774], ["C", 0.8333, 0.6667, 0.1774], ["C", 0.8333, 0.1667, 0.1774], ["Si", 1.0, 0.5, 0.2184], ["Si", 0.1667, 0.8333, 0.2184], ["Si", 0.0, 0.0, 0.2184], ["Si", 0.1667, 0.3333, 0.2184], ["Si", 0.3333, 0.6667, 0.2184], ["Si", 0.3333, 0.1667, 0.2184], ["Si", 0.5, 0.5, 0.2184], ["Si", 0.6667, 0.8333, 0.2184], ["Si", 0.5, 1.0, 0.2184], ["Si", 0.6667, 0.3333, 0.2184], ["Si", 0.8333, 0.6667, 0.2184], ["Si", 0.8333, 0.1667, 0.2184], ["C", 0.1667, 0.6667, 0.2321], ["C", 0.3333, 0.0, 0.2321], ["C", 0.1667, 0.1667, 0.2321], ["C", 0.3333, 0.5, 0.2321], ["C", 0.5, 0.8333, 0.2321], ["C", 0.5, 0.3333, 0.2321], ["C", 0.6667, 0.6667, 0.2321], ["C", 0.8333, 0.0, 0.2321], ["C", 0.6667, 0.1667, 0.2321], ["C", 0.8333, 0.5, 0.2321], ["C", 0.0, 0.8333, 0.2321], ["C", 0.0, 0.3333, 0.2321], ["H", 0.1667, 0.6667, 0.2553], ["H", 0.3333, 0.0, 0.2553], ["H", 0.1667, 0.1667, 0.2553], ["H", 0.3333, 0.5, 0.2553], ["H", 0.5, 0.8333, 0.2553], ["H", 0.5, 0.3333, 0.2553], ["H", 0.6667, 0.6667, 0.2553], ["H", 0.8333, 0.0, 0.2553], ["H", 0.6667, 0.1667, 0.2553], ["H", 0.8333, 0.5, 0.2553], ["H", 0.0, 0.8333, 0.2553], ["H", 0.0, 0.3333, 0.2553], ["O", 0.151, 0.9215, 0.744], ["Zr", 0.0966, 0.5532, 0.8298], ["Zr", 0.0013, 0.2279, 0.7768], ["O", 0.9136, 0.1083, 0.8585], ["Zr", 0.7481, 0.8824, 0.7737], ["O", 0.334, 0.6533, 0.964], ["O", 0.6838, 0.3437, 0.9635], ["O", 0.3345, 0.6784, 0.6314], ["O", 0.0499, 0.4493, 0.6857], ["O", 0.4792, 0.9632, 0.8568], ["O", 0.4612, 0.0944, 0.7405], ["O", 0.1808, 0.3659, 0.7519], ["O", 0.1184, 0.4043, 0.8041], ["O", 0.5031, 0.5048, 0.9648], ["O", 0.3509, 0.1899, 0.6305], ["Zr", 0.4782, 0.8544, 0.8921], ["O", 0.1489, 0.802, 0.6297], ["O", 0.3003, 0.6333, 0.6956], ["Zr", 0.4324, 0.273, 0.8893], ["O", 0.328, 0.6661, 0.8154], ["O", 0.7211, 0.8039, 0.7303], ["O", 0.3081, 0.3382, 0.9133], ["O", 0.0755, 0.442, 0.8678], ["Zr", 0.155, 0.1626, 0.9366], ["Zr", 0.5593, 0.283, 0.6637], ["O", 0.5693, 0.746, 0.6813], ["O", 0.0919, 0.0015, 0.687], ["Zr", 0.908, 0.9826, 0.7071], ["Zr", 0.3738, 0.5259, 0.9395], ["Zr", 0.1047, 0.8107, 0.8857], ["O", 0.5542, 0.012, 0.8048], ["O", 0.0413, 0.8933, 0.8534], ["Sc", 0.4215, 0.2398, 0.8171], ["O", 0.7119, 0.5308, 0.7545], ["O", 0.6311, 0.84, 0.8596], ["Zr", 0.8031, 0.9617, 0.9364], ["O", 0.1995, 0.7476, 0.8551], ["Zr", 0.2054, 0.1944, 0.661], ["O", 0.4834, 0.1531, 0.9136], ["Zr", 0.3398, 0.5413, 0.7826], ["O", 0.7663, 0.2357, 0.8568], ["Zr", 0.0759, 0.0836, 0.843], ["O", 0.9375, 0.0463, 0.7487], ["O", 0.9878, 0.0107, 0.9641], ["O", 0.4558, 0.5517, 0.7302], ["Zr", 0.6647, 0.6854, 0.8796], ["O", 0.3247, 0.3711, 0.6828], ["Zr", 0.1778, 0.6373, 0.6614], ["O", 0.439, 0.4251, 0.8008], ["Zr", 0.6975, 0.0387, 0.8393], ["O", 0.8309, 0.6602, 0.964], ["O", 0.6623, 0.831, 0.6298], ["Zr", 0.0916, 0.8941, 0.7847], ["O", 0.1352, 0.7438, 0.8], ["O", 0.149, 0.306, 0.6316], ["O", 0.5821, 0.6843, 0.7859], ["O", 0.1662, 0.8354, 0.9647], ["Sc", 0.8546, 0.526, 0.939], ["O", 0.0429, 0.2101, 0.6913], ["O", 0.1905, 0.3425, 0.9635], ["O", 0.496, 0.0167, 0.9642], ["Zr", 0.5907, 0.9359, 0.6619], ["Zr", 0.6541, 0.5918, 0.721], ["O", 0.6036, 0.3055, 0.7933], ["Zr", 0.015, 0.8298, 0.6584], ["O", 0.9915, 0.5034, 0.963], ["O", 0.6682, 0.3413, 0.6277], ["O", 0.5096, 0.5014, 0.6291], ["O", 0.455, 0.9138, 0.6957], ["Zr", 0.2174, 0.428, 0.7091], ["O", 0.8386, 0.2513, 0.7635], ["Zr", 0.6503, 0.6562, 0.6545], ["O", 0.0303, 0.9978, 0.6313], ["Zr", 0.3441, 0.8677, 0.8202], ["O", 0.7008, 0.2295, 0.6784], ["O", 0.5523, 0.2946, 0.8531], ["O", 0.8246, 0.1566, 0.6299], ["O", 0.5086, 0.0053, 0.6307], ["O", 0.6656, 0.8296, 0.965], ["Sc", 0.6584, 0.1787, 0.9378], ["O", 0.8915, 0.5062, 0.8307], ["O", 0.9247, 0.6278, 0.8948], ["O", 0.0092, 0.4929, 0.632], ["Zr", 0.8989, 0.2613, 0.6673], ["O", 0.818, 0.0475, 0.8031], ["Zr", 0.4855, 0.772, 0.7244], ["O", 0.9812, 0.1568, 0.9163], ["O", 0.6591, 0.0059, 0.9122], ["O", 0.6132, 0.9462, 0.7524], ["O", 0.337, 0.6851, 0.7551], ["O", 0.3683, 0.141, 0.6839], ["Zr", 0.9282, 0.2689, 0.8865], ["O", 0.867, 0.7832, 0.7879], ["O", 0.2794, 0.2121, 0.855], ["O", 0.0918, 0.0973, 0.8001], ["Zr", 0.3038, 0.979, 0.7122], ["O", 0.8348, 0.7678, 0.6849], ["O", 0.3066, 0.1492, 0.9642], ["Zr", 0.6681, 0.5492, 0.797], ["O", 0.1776, 0.0147, 0.9107], ["O", 0.806, 0.8262, 0.9063], ["Sc", 0.3166, 0.9802, 0.9403], ["O", 0.7817, 0.0346, 0.6836], ["O", 0.612, 0.4763, 0.8955], ["Zr", 0.6208, 0.1461, 0.7688], ["O", 0.7043, 0.5954, 0.843], ["O", 0.1426, 0.7819, 0.6844], ["O", 0.2958, 0.0232, 0.8071], ["O", 0.2948, 0.8345, 0.9084], ["O", 0.8353, 0.6857, 0.6301], ["O", 0.8065, 0.3437, 0.9083], ["Zr", 0.7618, 0.4388, 0.865], ["O", 0.4769, 0.6623, 0.9032], ["O", 0.805, 0.1413, 0.9631], ["O", 0.631, 0.4823, 0.6823]]}, "definitions": "The barrier for holes is the channel's valence edge less the insulator's, and that for electrons is the insulator's conduction edge less the channel's. By our own rule, the glass's valence edge passes over one filled level for every 20 anions, which in oxides usually puts it 0.2 to 0.7 eV under the highest, and with nitrogen can put it further. Its conduction edge passes over up to as many empty levels that are spread over fewer than ten atoms.", "run_times": ["r²SCAN and HSE06 on the channel's crystal (8 atoms): 8 s on 16 vCPUs (Intel Xeon).", "melt, quench and vibrations of the glass with PET-MAD, 6 runs (103 atoms): 1,187 to 2,094 s each on 4 vCPUs (AMD EPYC, Intel Xeon).", "r²SCAN relaxation of the glass in the DFT code, 6 runs (103 atoms): 127 to 1,680 s each on 16 vCPUs (AMD EPYC, Intel Xeon).", "levels of the glass in the DFT code, once with HSE06 and twice with dielectric-dependent PBE0, 6 runs (103 atoms): 206 to 635 s each on 16 vCPUs (AMD EPYC, Intel Xeon).", "melt and quench of the insulator on the channel with PET-MAD, 10 runs (283 atoms): 1,147 to 2,979 s each on 16 vCPUs (AMD EPYC).", "r²SCAN relaxation of the stack in the DFT code, 10 runs (379 atoms): 227 to 601 s each on 16 vCPUs (Intel Xeon)."]}